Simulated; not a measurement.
{"material": "amorphous In₁₄Ag₉As₅Se₇₂", "nominal_atomic_percent": {"Ag": 9.0, "As": 5.0, "In": 14.0, "Se": 72.0}, "how_its_cells_were_made": "The learned potential PET-MAD-S 1.6 cooled 6 melts of about 100 atoms (starting temperature 900 to 1100 K) at 7.1 to 8.3 K/ps, under 1 GPa and with its pressure corrected to DFT's, to 45% of their starting temperature, and then to 300 K in a few ps. VASP, in r²SCAN+rVV10 without spin, then relaxed each glass's atoms and volume at 0 K. The melts were cooled under a load, which was chosen to bring six trial glasses near their measured densities. So fast a quench leaves more disorder than a real glass has, and the composition may really crystallise or unmix.", "cell": "Number 3 of 6. One cell's values scatter about the glass's.", "atoms_in_the_cell": {"Ag": 9, "As": 5, "In": 14, "Se": 72}, "structure": {"method": "A learned potential's quench, last relaxed in r²SCAN+rVV10 by our DFT code.", "cubic_cell_side_angstrom": 13.945, "positions_angstrom": {"Ag": [[11.64, 11.49, 8.19], [3.82, 6.05, 1.63], [0.66, 13.42, 0.81], [0.65, 3.97, 1.57], [0.39, 9.8, 5.37], [12.12, 4.09, 5.26], [8.51, 13.92, 10.08], [6.5, 0.99, 3.3], [10.34, 7.28, 13.3]], "As": [[3.82, 3.95, 4.33], [1.09, 1.72, 12.61], [7.28, 8.82, 4.76], [5.43, 13.13, 10.75], [12.5, 11.7, 2.4]], "In": [[12.66, 13.79, 5.57], [12.52, 10.46, 12.53], [11.44, 3.0, 12.56], [2.27, 0.96, 4.13], [4.08, 0.98, 0.33], [6.83, 8.36, 1.24], [7.86, 3.77, 5.94], [1.92, 12.82, 10.93], [8.88, 13.66, 6.04], [6.43, 11.57, 7.91], [1.35, 2.21, 7.51], [0.22, 7.92, 1.64], [2.16, 6.52, 8.38], [9.19, 11.93, 0.2]], "Se": [[11.18, 10.17, 0.92], [3.3, 9.73, 1.08], [11.61, 7.21, 1.75], [4.57, 4.87, 7.32], [3.94, 8.02, 9.52], [9.78, 4.15, 1.67], [13.54, 9.77, 7.83], [13.62, 6.51, 8.91], [7.73, 1.12, 13.27], [1.33, 6.1, 3.09], [12.26, 8.07, 5.2], [13.45, 4.3, 9.6], [11.65, 11.51, 4.64], [2.95, 6.75, 13.01], [10.57, 1.98, 10.33], [6.59, 3.99, 8.21], [13.9, 3.83, 12.88], [6.36, 12.07, 3.04], [11.04, 1.3, 0.57], [12.79, 3.0, 7.67], [8.76, 3.48, 10.31], [6.37, 5.72, 0.63], [2.96, 13.32, 2.1], [8.69, 8.12, 3.02], [0.41, 0.99, 10.37], [9.0, 8.61, 6.45], [0.16, 1.46, 2.51], [8.81, 1.84, 4.52], [4.11, 8.84, 13.03], [13.7, 6.34, 5.19], [12.11, 1.73, 3.82], [1.49, 10.93, 8.7], [1.23, 13.7, 6.31], [0.69, 7.39, 13.08], [2.41, 7.71, 5.98], [11.92, 4.92, 2.36], [5.02, 12.4, 5.81], [6.32, 2.16, 0.94], [7.02, 2.06, 11.25], [9.17, 11.79, 11.48], [0.94, 11.37, 12.99], [6.54, 6.37, 12.32], [11.46, 12.23, 10.91], [7.11, 0.16, 7.87], [3.33, 3.51, 1.95], [0.51, 10.27, 2.79], [3.25, 2.64, 12.41], [6.72, 11.15, 0.8], [10.47, 8.82, 9.7], [6.77, 5.01, 3.89], [4.07, 12.68, 12.71], [9.6, 13.52, 2.19], [3.97, 9.3, 6.83], [3.71, 13.51, 9.13], [5.99, 10.82, 10.33], [4.63, 1.77, 5.02], [8.9, 10.84, 7.28], [1.55, 3.51, 5.19], [5.88, 6.81, 5.11], [9.6, 4.69, 13.33], [2.37, 9.57, 10.44], [11.02, 13.93, 7.52], [10.41, 5.39, 8.38], [4.47, 8.37, 2.66], [12.01, 8.16, 11.42], [7.91, 8.28, 12.65], [3.51, 10.77, 4.99], [8.67, 11.92, 3.81], [9.12, 6.92, 9.63], [12.37, 13.7, 13.43], [2.95, 3.95, 8.86], [9.86, 5.5, 6.09]]}}, "density": {"method": "The volume that VASP's r²SCAN+rVV10 gave after the learned potential's quench.", "known_error": "It was about 4% under the measured density in 32 chalcogenide glasses and films.", "g_per_cm3": 5.29}, "thermal_conductivity": {"method": "Calculated by the harmonic theory of Allen and Feldman, in r²SCAN+rVV10 without spin, by our plane-wave PAW DFT code. That relaxed the cell's atoms again at its volume, to 0.003 eV/Å, and found its force constants by perturbation theory, at 420 eV and Γ. They were interpolated to 4×4×4 wavevectors. The long-ranged forces of the Born charges are left out in this cell, where the filled and empty levels at that k-point, which may be a defect's, lie within 0.5 eV, and the levels there are smeared by 0.05 eV. A mode's diffusivity sums its couplings to the others by the heat flux, and we gave that sum's delta function a Gaussian's standard deviation of 0.36 meV, which is four spacings of the lower half of the modes. The modes have Bose–Einstein statistics, and the structure is frozen at every temperature. Anharmonicity, the long free paths of sound waves, any electrons' heat and a film's interfaces are left out.", "known_error": "It usually reads low, and it failed its check on changes. For about 35 chalcogenide glasses and films at room temperature, it gave a median of about 0.75 of the measured value, and 0.6 to 1.15 for eight in ten. Most bulk selenides read about 0.7, as did Ge₂Sb₂Te₅, the best-measured film, while one laboratory's films and two Te-rich glasses mostly read high. It followed the changes among bulk Ge–Ga–Se glasses, but among like tellurides it did worse than assuming none. Other temperatures are unchecked, and many such glasses soften or crystallise below 600 K.", "at_300_k_w_per_m_k": 0.156, "along_x_y_and_z_at_300_k_w_per_m_k": [0.163, 0.146, 0.157], "by_temperature_w_per_m_k": {"100 K": 0.144, "150 K": 0.151, "200 K": 0.153, "250 K": 0.155, "300 K": 0.156, "400 K": 0.156, "500 K": 0.157, "600 K": 0.157}}, "run_times": ["r²SCAN+rVV10 relaxation, perturbation theory and Allen–Feldman sums in our DFT code (100 atoms): 3,537 s on 16 vCPUs (AMD EPYC)."]}